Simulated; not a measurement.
{"formula": "MgZn3S4", "space_group": "P-43m", "property": "band gap's change with temperature", "method": {"name": "the non-adiabatic theory of Allen, Heine and Cardona, with r²SCAN's electrons and harmonic phonons from displaced atoms in a supercell, and a learned potential's thermal expansion", "program": "VASP 6.6.1, with our DFT code for the Born charges, the electronic permittivity and the expansion's effect on the gap; UPET 0.3.1 for the learned potentials; phonopy 4.13.0 to test the phonons; and our own scripts for the force constants, the longest polar waves, Fröhlich's estimate and the expansion", "known_error": "In our tests on tetrahedral group IV, III–V and II–VI semiconductors, 12 slopes near 300 K were typically 12% off measurement, mostly too gentle, and 15 zero-point shifts 40% off (most against the values in Miglio et al., arXiv:2011.12765), mostly too large in size, but other crystals may err far more: in LiH the method missed nearly all of the gap's measured fall from 0 to 300 K."}, "notes": ["Each shift, and each change of the cell, is from the static crystal, whose atoms are at rest. A band edge's shift is positive upward in energy. The edges' wave vectors are the ground state's, and a real or warm crystal may order its valleys otherwise. Excitons, spin–orbit coupling and the phonons' anharmonicity are left out.", "The thermal expansion is by the quasi-harmonic approximation to first order, in the learned potential PET-OMAD, on a structure that the potential relaxed and DFT didn't. Its strains are put on the cell that is given, and DFT gives their effect on the gap.", "Such potentials' expansions are typically 10 to 20% off measurement, and sometimes far more.", "The phonons were calculated in one supercell, of 64 atoms and with one wave vector for its electrons, and interpolated to a mesh of 18×18×18, with a correction for longer polar waves.", "A broadening of the levels by 20 meV leaves the polar phonons' part of the slope unsure by about 20%, and usually too steep.", "The interpolation has the atoms' dipoles but not their quadrupoles, which overstates the piezoelectric coupling to sound, and can steepen the gap's fall by a few hundredths of a meV/K.", "Fröhlich's binding, αħω, is what the field of the polar phonons alone would give a carrier at its band edge, and is only for comparison. Its mass is the square of the mean of √m over directions and over the edge's bands, a polar phonon's energy from the edge.", "The gap at 300 K is the ground state's gap plus the shift, so it has that gap's error.", "The remaining notes are on the crystal's structure and ground state.", "The gap in r²SCAN is typically 20 to 30% too narrow, by our tests."], "values": {"slope_at_300_K_meV_per_K": -0.57, "zero_point_shift_meV": -151, "shift_at_300_K_meV": -258, "change_from_0_to_300_K_meV": -107, "band_gap_at_300_K_in_r²SCAN_eV": 2.68, "by_vibrations_at_a_fixed_lattice": {"slope_at_300_K_meV_per_K": -0.49, "zero_point_shift_meV": -126, "shift_at_300_K_meV": -222}, "by_thermal_expansion": {"slope_at_300_K_meV_per_K": -0.08, "zero_point_shift_meV": -26, "shift_at_300_K_meV": -36}, "valence_edge_at_a_fixed_lattice": {"at": "Γ", "slope_at_300_K_meV_per_K": 0.22, "zero_point_shift_meV": 69, "shift_at_300_K_meV": 109}, "conduction_edge_at_a_fixed_lattice": {"at": "Γ", "slope_at_300_K_meV_per_K": -0.28, "zero_point_shift_meV": -57, "shift_at_300_K_meV": -113}, "frohlich_coupling": {"hole": 1.3, "electron": 0.62}, "frohlich_binding_meV": {"hole": 57, "electron": 27}, "frohlich_mass_m_e": {"hole": 0.92, "electron": 0.22}, "mean_electronic_permittivity": 5.0, "mean_static_permittivity": 8.0, "mean_polar_phonon_meV": 44, "mean_phonon_meV": 28, "rms_displacement_along_one_axis_pm": {"Mg": {"0 K": 5.8, "300 K": 10.3}, "S": {"0 K": 5.0, "300 K": 9.1}, "Zn": {"0 K": 4.7, "300 K": 10.3}}, "volume_change_in_a_learned_potential_percent": {"0 K": 0.56, "300 K": 0.8}}, "measured": ["Measured on Zn0.75Mg0.25S (alloy, P63mc): band gap 3.95 eV (film, 300 K, optical transmission)."], "structure": {"cell": {"a": 5.458}, "sites": [["Mg", "1a", 0, 0, 0], ["Zn", "3c", 0, 0.5, 0.5], ["S", "4e", 0.2562, 0.2562, 0.2562]], "relaxed_in": "r²SCAN", "starting_structure": "a calculated one from the Materials Project"}, "ground_state": {"method": "r²SCAN", "program": "our DFT code", "energy_above_hull_meV_per_atom": 19, "band_gap_eV": 2.94, "magnetic_order": "none"}, "notes_on_the_results": {"notes": ["A second learned potential, PET-MAD, gives its own expansion, likewise of a structure that it relaxed, which moves the gap by −25 meV at 0 K and −39 meV at 300 K, with a slope of −0.089 meV/K.", "Halving that mesh moves the shifts at 0 and 300 K by 11 and 3 meV, and the slope by 0.04 meV/K.", "In VASP's runs for the vibrations, the gap between the wave vectors of the ground state's edges is 2.94 eV before any shift."]}, "run_times": {"this_property": ["Our DFT code, r²SCAN single point, 8 runs (8 atoms): from 4 s to 5 s (both of those: 256 k-points) on 4 vCPUs (AMD EPYC), summing to 39 s.", "Our DFT code, r²SCAN DFPT permittivity and Born charges with their ground state (8 atoms, 5×5×5 k-mesh, further k-points of its own for the field's response): 17 s on 4 vCPUs (AMD EPYC).", "The learned potential PET-OMAD, relaxation, and quasi-harmonic phonons in supercells (8-atom unit cell): 42 s on 4 vCPUs (Intel Xeon).", "Our DFT code, r²SCAN single point with band energies, 7 runs (8 atoms, 54 k-points, bands at 18 k-points): 5 to 6 s each on 4 vCPUs (AMD EPYC), summing to 37 s.", "The learned potential PET-MAD, relaxation, and quasi-harmonic phonons in supercells (8-atom unit cell): 60 s on 4 vCPUs (Intel Xeon)."]}}